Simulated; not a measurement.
{"material": "amorphous SiO₂/largely crystalline HfO₂ with an oxide layer of 75% Sm and 25% Rb", "family": "dipole layers between amorphous silica and largely crystalline hafnia", "design": {"dopant": "Rb", "codopant": "Sm", "share": 75}, "added_cations_1e14_per_cm2": {"Rb": 1.81, "Sm": 5.44}, "method": "Learned potentials made this structure. NEP89 quenched the two films, and PET-MAD relaxed them, and then, with every mass set to 25 u, melted the middle of the stack at 5000 K, held it at 3200 K for 4.5 ps, cooled it to 1400 K in 9 ps and then to 100 K, and relaxed it. r²SCAN in our DFT code at 500 eV (PAW, Γ point, dipole correction) then relaxed it for up to 12 steps, towards 0.12 eV/Å. Atoms tagged 0 stayed where the potentials put them, and those tagged 2 moved as one body. The undoped stacks' and crystalline oxides' values were calculated beforehand in our DFT code, with the same PAW files. A threshold shift is the vacuum step of a blank, which is the same stack with a layer of HfO₂, less this stack's. The learned potential is poor for open 4f shells, so it melted Y in place of Sm, and only the DFT relaxation tells the two apart. There Sm is trivalent, with its 4f electrons held in the core, so their levels are left out of the gap.", "check_against_measurements": "This method missed its check: for six elements, differences between mean shifts were 0.32 V off, where 0.25 was allowed and predicting no change gives 0.44. That supports a large change's direction, and not its size. The other quantities are unchecked. No measured shift was compared for Rb. No measured shift was compared for Sm.", "limits": "There is no silicon channel, gate metal or fixed charge, and the layer was put at the interface by hand. The potentials have no explicit long-range electrostatics. PET-MAD's energies favour large dipoles more than r²SCAN's do, so it probably exaggerates differences between layers. The slab's free faces can set its gap. The melt's height is fixed by an assumed volume for each oxide, which the added thickness mostly repeats.", "note": "This is one small glass. Its step scatters from glass to glass by 0.6 to 1.2 V, depending on the layer, so only the mean of many is a prediction. A state's shares are as our DFT code divides it among the atoms, and another division would give other shares.", "caution": "Some of these results are doubtful; see the notes after them.", "zero_of_the_shifts": "The blank only adds HfO₂ to HfO₂, which should shift nothing, yet its vacuum step lies 0.26 ± 0.05 V from that of the stack with no layer, for an unknown cause. So the zero of these shifts is unsure by about that much, and those from the blank were mostly more negative than the measured ones.", "threshold_shift_of_all_cells_V": {"mean": -0.799, "standard_error": 0.088, "cells": 126, "mean_from_the_stack_with_no_layer": -0.53}, "r2SCAN": {"vacuum_step_hafnia_less_silica_eV": -0.94, "slab_gap_eV": 4.448, "highest_filled_state_shares": {"O": 0.93, "Si": 0.0, "Hf": 0.03, "Sm": 0.04, "Rb": 0.0}, "lowest_empty_state_shares": {"O": 0.38, "Si": 0.0, "Hf": 0.61, "Sm": 0.0, "Rb": 0.0}, "threshold_shift_V": -0.231, "largest_force_left_eV_per_angstrom": 0.751, "dopants": {"Rb": {"effective_coordination_number": 5.23, "oxygen_bond_angstrom": 2.992, "share_of_its_oxygens_on_Si": 0.67, "share_of_its_oxygens_on_Hf": 0.33}, "Sm": {"effective_coordination_number": 5.01, "oxygen_bond_angstrom": 2.297, "share_of_its_oxygens_on_Si": 0.41, "share_of_its_oxygens_on_Hf": 0.59}}, "Si_O_Si_bridges": 43, "oxygens_on_one_Si": 10, "O_O_bonds": 0}, "structure_from_the_learned_potentials": {"cell_angstrom": [10.5, 10.5, 29.0], "elements": "O O O O O Si Si O O O O O O O Si O O Si O O O Si Si Si Si O O Si O O O Si O Si O O O O O O O Si O O O Si O Si O O Si Si O O Si O Si O O Si Si O O O Si O Si O O Si O Si Hf Hf Hf Hf Hf O O O O Hf O O Hf O Hf Hf Hf O O O O Hf O Hf O O O O O O O O O O O O O O O Hf Hf O Hf O Hf O O O Hf O Hf O O O O Hf O Hf O Hf Hf Hf O O O O O O O O O Hf Sm O O Sm O Rb Sm O O Sm O O Sm Sm O O Rb O", "tags": "111011110011111000011110100010110000011011011000010000010010110001100001212121212122212122111222111222212211211212212212111122111111212212212211111111111111111111", "positions_angstrom": [[5.391, 0.249, 10.913], [2.386, 7.72, 10.298], [2.243, 4.621, 9.909], [6.349, 4.383, 5.623], [7.035, 8.426, 9.584], [2.168, 7.515, 11.895], [9.84, 6.568, 12.495], [2.787, 8.676, 12.783], [3.03, 7.819, 5.976], [0.044, 4.913, 8.354], [10.162, 0.296, 9.796], [8.618, 3.217, 12.325], [8.489, 7.292, 11.869], [4.736, 5.004, 10.755], [3.915, 0.724, 10.732], [4.617, 9.996, 6.144], [5.6, 1.878, 5.629], [1.66, 4.864, 8.41], [2.139, 3.711, 7.378], [0.558, 7.635, 12.207], [7.444, 5.092, 10.904], [9.193, 2.216, 13.572], [2.474, 8.954, 9.266], [7.954, 4.515, 5.888], [6.154, 4.917, 9.92], [3.749, 8.804, 8.324], [10.024, 2.492, 7.309], [2.183, 3.877, 5.757], [6.336, 3.256, 9.672], [4.959, 3.397, 7.703], [3.152, 1.011, 12.167], [8.821, 4.295, 11.138], [3.728, 3.622, 5.327], [8.817, 10.15, 6.024], [9.662, 0.844, 5.292], [1.021, 2.878, 5.161], [1.15, 9.013, 8.322], [7.87, 1.355, 13.858], [6.266, 6.118, 8.827], [2.187, 6.271, 7.815], [10.033, 5.288, 11.45], [3.187, 4.743, 11.237], [5.723, 0.973, 8.102], [9.588, 8.278, 9.661], [2.707, 10.296, 10.107], [6.803, 7.678, 8.174], [1.872, 5.429, 5.348], [10.202, 9.527, 8.806], [5.679, 7.827, 7.005], [2.964, 3.561, 12.334], [5.149, 3.364, 6.075], [10.038, 2.383, 5.681], [9.385, 9.998, 7.525], [8.171, 4.303, 7.503], [5.798, 0.552, 6.52], [3.926, 2.087, 9.779], [9.48, 3.697, 8.251], [8.848, 3.365, 5.141], [1.983, 1.596, 14.218], [4.233, 8.568, 6.81], [8.331, 8.406, 10.673], [9.143, 3.3, 9.815], [7.244, 10.468, 6.14], [8.555, 5.945, 5.371], [9.135, 7.288, 6.09], [2.786, 6.037, 12.165], [5.236, 2.338, 8.876], [8.223, 7.359, 7.449], [0.26, 7.228, 6.268], [1.817, 6.752, 6.303], [8.934, 8.699, 5.289], [3.173, 2.21, 13.273], [0.875, 1.479, 23.423], [2.744, 6.741, 18.215], [3.469, 3.23, 22.338], [10.295, 8.736, 19.764], [8.718, 6.73, 22.314], [3.758, 3.205, 20.177], [2.353, 4.978, 22.042], [6.962, 5.177, 18.05], [7.598, 4.98, 22.03], [2.408, 3.386, 18.479], [4.84, 3.234, 23.811], [7.282, 10.224, 23.848], [6.134, 1.478, 23.434], [8.918, 10.285, 20.169], [3.47, 6.731, 22.335], [7.704, 3.191, 17.785], [8.716, 10.229, 22.313], [2.027, 3.227, 23.859], [10.138, 1.257, 12.627], [1.417, 5.35, 18.867], [0.08, 9.547, 14.846], [6.135, 4.979, 23.431], [10.084, 3.229, 23.79], [0.879, 4.977, 23.424], [1.623, 3.576, 16.585], [9.9, 2.913, 14.838], [9.468, 9.169, 17.935], [4.88, 1.486, 21.852], [4.88, 8.48, 21.851], [7.283, 6.73, 23.845], [2.025, 6.73, 23.851], [3.761, 10.193, 20.221], [7.599, 8.479, 22.027], [10.127, 1.483, 21.833], [6.294, 2.912, 19.238], [8.936, 3.196, 20.204], [10.127, 8.483, 21.835], [1.643, 6.797, 16.345], [3.724, 1.456, 18.176], [6.136, 8.477, 23.429], [7.906, 6.869, 18.217], [7.283, 3.231, 23.847], [0.879, 8.48, 23.422], [3.736, 6.82, 20.1], [3.468, 10.233, 22.334], [4.839, 10.233, 23.806], [8.089, 9.723, 11.511], [2.024, 10.23, 23.855], [2.49, 10.261, 18.524], [9.277, 6.768, 19.867], [4.982, 1.5, 19.727], [7.076, 3.472, 15.977], [10.086, 6.731, 23.789], [4.839, 6.731, 23.811], [0.986, 3.21, 19.986], [5.205, 8.494, 19.664], [9.867, 6.052, 13.992], [0.359, 8.421, 16.458], [6.253, 10.346, 19.708], [10.193, 4.771, 19.697], [8.716, 3.23, 22.315], [10.305, 1.552, 19.704], [2.351, 1.482, 22.04], [10.127, 4.978, 21.837], [1.708, 9.991, 16.714], [2.354, 8.483, 22.041], [4.877, 4.984, 21.852], [1.274, 1.547, 18.23], [10.083, 10.235, 23.788], [7.598, 1.479, 22.036], [6.827, 8.532, 17.914], [7.735, 10.332, 18.311], [6.269, 1.758, 15.17], [3.874, 8.54, 18.114], [1.299, 8.179, 18.604], [5.331, 4.995, 19.627], [6.444, 6.937, 19.865], [5.571, 8.49, 12.258], [0.794, 1.566, 16.079], [4.486, 2.425, 14.145], [6.714, 1.059, 17.168], [10.467, 5.096, 15.913], [9.077, 1.52, 18.057], [9.469, 4.341, 17.847], [1.185, 10.206, 13.13], [8.62, 1.123, 10.976], [1.011, 10.325, 19.989], [9.363, 6.888, 16.756], [4.022, 5.028, 15.155], [3.808, 4.98, 17.959]]}, "structure_after_r2SCAN": {"cell_angstrom": [10.5, 10.5, 29.0], "elements": "O O O O O Si Si O O O O O O O Si O O Si O O O Si Si Si Si O O Si O O O Si O Si O O O O O O O Si O O O Si O Si O O Si Si O O Si O Si O O Si Si O O O Si O Si O O Si O Si Hf Hf Hf Hf Hf O O O O Hf O O Hf O Hf Hf Hf O O O O Hf O Hf O O O O O O O O O O O O O O O Hf Hf O Hf O Hf O O O Hf O Hf O O O O Hf O Hf O Hf Hf Hf O O O O O O O O O Hf Sm O O Sm O Rb Sm O O Sm O O Sm Sm O O Rb O", "tags": "111011110011111000011110100010110000011011011000010000010010110001100001212121212122212122111222111222212211211212212212111122111111212212212211111111111111111111", "positions_angstrom": [[5.6, 0.574, 10.772], [2.396, 7.736, 10.27], [2.218, 4.679, 9.896], [6.349, 4.383, 5.623], [6.997, 8.479, 9.548], [2.175, 7.571, 11.872], [9.799, 6.542, 12.364], [2.705, 8.776, 12.74], [3.03, 7.819, 5.976], [0.044, 4.913, 8.354], [10.11, 0.237, 9.881], [8.198, 3.226, 12.253], [8.447, 7.224, 11.756], [4.735, 5.04, 10.662], [4.024, 0.808, 10.693], [4.617, 9.996, 6.144], [5.6, 1.878, 5.629], [1.66, 4.864, 8.41], [2.139, 3.711, 7.378], [0.541, 7.558, 12.05], [7.455, 5.156, 10.747], [8.706, 2.271, 13.587], [2.49, 8.976, 9.269], [7.954, 4.515, 5.888], [6.143, 4.944, 9.84], [3.749, 8.804, 8.324], [10.024, 2.492, 7.309], [2.183, 3.877, 5.757], [6.332, 3.251, 9.664], [4.959, 3.397, 7.703], [3.434, 1.068, 12.183], [8.718, 4.242, 11.111], [3.728, 3.622, 5.327], [8.817, 10.15, 6.024], [9.662, 0.844, 5.292], [1.021, 2.878, 5.161], [1.15, 9.013, 8.322], [7.343, 1.572, 14.126], [6.242, 6.132, 8.745], [2.187, 6.271, 7.815], [9.978, 5.151, 11.479], [3.2, 4.836, 11.166], [5.723, 0.973, 8.102], [9.542, 8.271, 9.624], [2.836, 10.293, 10.149], [6.803, 7.678, 8.174], [1.872, 5.429, 5.348], [10.202, 9.527, 8.806], [5.679, 7.827, 7.005], [2.935, 3.605, 12.152], [5.149, 3.364, 6.075], [10.038, 2.383, 5.681], [9.385, 9.998, 7.525], [8.171, 4.303, 7.503], [5.798, 0.552, 6.52], [3.866, 2.11, 9.699], [9.48, 3.697, 8.251], [8.848, 3.365, 5.141], [1.685, 1.797, 13.748], [4.233, 8.568, 6.81], [8.279, 8.39, 10.642], [9.113, 3.265, 9.792], [7.244, 10.468, 6.14], [8.555, 5.945, 5.371], [9.135, 7.288, 6.09], [2.844, 6.103, 12.145], [5.229, 2.338, 8.871], [8.223, 7.359, 7.449], [0.26, 7.228, 6.268], [1.817, 6.752, 6.303], [8.934, 8.699, 5.289], [3.067, 2.334, 13.142], [1.119, 2.159, 23.112], [3.013, 7.413, 17.852], [3.714, 3.909, 22.027], [10.616, 9.373, 19.515], [8.962, 7.409, 22.004], [3.994, 3.777, 19.757], [2.597, 5.658, 21.732], [7.484, 5.855, 17.92], [7.842, 5.66, 21.72], [2.647, 4.108, 18.163], [5.085, 3.913, 23.501], [7.527, 10.903, 23.537], [6.379, 2.157, 23.124], [9.23, 10.957, 19.92], [3.715, 7.411, 22.025], [7.927, 3.797, 17.695], [8.96, 10.909, 22.003], [2.271, 3.906, 23.548], [9.522, 1.221, 12.634], [1.616, 5.982, 18.4], [0.064, 9.702, 14.537], [6.379, 5.659, 23.121], [10.329, 3.908, 23.479], [1.123, 5.656, 23.114], [1.95, 4.102, 16.194], [9.579, 3.04, 14.694], [9.599, 9.628, 17.771], [5.124, 2.165, 21.542], [5.124, 9.159, 21.54], [7.528, 7.409, 23.535], [2.27, 7.409, 23.541], [3.997, 10.894, 19.878], [7.843, 9.158, 21.716], [10.371, 2.162, 21.522], [6.623, 3.702, 19.273], [9.198, 3.842, 19.878], [10.372, 9.163, 21.524], [1.929, 7.452, 16.03], [4.15, 1.969, 17.67], [6.381, 9.156, 23.119], [8.173, 7.68, 18.004], [7.527, 3.91, 23.537], [1.123, 9.16, 23.112], [3.961, 7.528, 19.77], [3.712, 10.912, 22.024], [5.083, 10.912, 23.496], [8.032, 9.651, 11.563], [2.268, 10.91, 23.545], [2.777, 10.948, 18.176], [9.542, 7.429, 19.626], [5.367, 2.139, 19.324], [6.83, 3.975, 16.058], [10.33, 7.41, 23.478], [5.083, 7.41, 23.5], [1.246, 3.94, 19.719], [5.387, 9.191, 19.38], [9.75, 6.178, 13.885], [0.54, 8.938, 16.232], [6.543, 10.899, 19.691], [10.418, 5.428, 19.36], [8.96, 3.91, 22.004], [10.623, 2.237, 19.415], [2.596, 2.161, 21.729], [10.372, 5.657, 21.526], [1.722, 10.61, 16.487], [2.598, 9.163, 21.731], [5.122, 5.664, 21.541], [1.646, 2.258, 18.012], [10.327, 10.915, 23.478], [7.843, 2.158, 21.726], [6.98, 9.297, 17.587], [8.0, 10.937, 18.27], [5.82, 2.176, 15.596], [4.106, 9.234, 17.744], [1.562, 8.745, 18.373], [5.612, 5.706, 19.323], [6.721, 7.72, 19.576], [5.7, 9.49, 13.128], [0.8, 2.145, 15.847], [4.143, 2.679, 14.234], [6.768, 1.853, 17.644], [10.789, 5.656, 15.741], [9.368, 2.027, 17.753], [9.829, 4.692, 17.548], [0.879, 10.382, 12.66], [8.101, 1.126, 10.802], [1.282, 10.991, 19.642], [9.639, 7.41, 16.603], [4.198, 5.469, 14.737], [4.064, 5.667, 17.594]]}, "notes_on_the_results": {"known_limit": "Where our DFT code holds a lanthanide's 4f shell in the core, it uses pslibrary's PAW files with an added f projector. That projector was set by agreement with VASP, so a repeat in VASP isn't wholly independent. "}, "run_times": ["melt and quench of 2 cells with the learned potential PET-MAD, 64 runs (162 atoms): 2,104 to 6,999 s each on 4 vCPUs (AMD EPYC, Intel Xeon).", "r²SCAN relaxation in our DFT code, 127 runs (162 atoms): 196 to 1,359 s each on 16 vCPUs (AMD EPYC, Intel Xeon).", "HSE06 single point in our DFT code, 4 runs (162 atoms): 490 to 1,117 s each on 16 vCPUs (AMD EPYC, Intel Xeon)."]}